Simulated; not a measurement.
{"formula": "Ge", "space_group": "Fd-3m", "property": "point defect", "of": {"defect": "N on Ge's site"}, "method": {"name": "r²SCAN supercell at one k-point, searched from several starting structures in PBEsol, corrected for its size, and set against HSE06's band edges, with the energies of the states that are stable or nearly so from a larger supercell of 128 atoms", "program": "VASP 6.6.1, with our DFT code for the band edges and the permittivity, and pydefect 0.10.1 for the correction", "known_error": "Twenty donors' levels were 0.15 eV from measured ones on average, but the seven deeper than 0.1 eV were 0.4 off and the worst 1.4; formation energies were 0.5 eV off for Schottky and Frenkel pairs, nearly all in halides, and a like calculation of neutral oxygen vacancies was 0.8 eV off; those tests had no larger supercell. This method failed a later check on impurities in Ge, which was that check's only host with a gap under 1 eV. It missed 7 of 21 measured levels, and we allowed at most a fifth. With each missed one put at a band edge, it was off by 24% of the gap on average, and a guess of mid-gap by 23%. That leaves out 9 more, which it hadn't settled or hadn't been run for."}, "notes": ["N₂ is taken as no richer than at 1000 K and 1 bar, and all else is at 0 K.", "Only the nearest neighbours are listed, so longer bonds may be left out."], "caution": "Some of these results are doubtful; see the notes after them.", "structure": {"origin_choice": 2, "cell": {"a": 5.673}, "sites": [["Ge", "8a", 0.125, 0.125, 0.125]], "relaxed_in": "r²SCAN", "starting_structure": "a measured one from the Crystallography Open Database"}, "values": {"host_band_gap_eV": 0.77, "stable_charges": null, "transition_levels": [{"charges": "0/-1", "above_valence_band_eV": null, "below_conduction_band_eV": null}], "formation_energy_with_fermi_level_at_valence_band_top_eV": {"0": null, "-1": 3.85, "-2": 4.87, "-3": 5.74}, "formation_energy_with_fermi_level_in_mid_gap_eV": null, "growth_for_these_energies": {"favours_the_defect": "most", "chemical_potentials_from_elements_at_0_K_eV": {"N": -1.03, "Ge": 0.0}, "in_equilibrium_with": ["N₂ gas at 1000 K and 1 bar"]}}, "ground_state": {"method": "r²SCAN", "program": "our DFT code", "energy_above_hull_meV_per_atom": 0, "magnetic_order": "none"}, "notes_on_the_results": {"notes": ["Charges from +1 to −3 were calculated, in a supercell of 54 atoms whose images lie 12.0 Å apart. There, at one mean-value k-point, away from Γ, VASP relaxed 16 defect structures with PBEsol, and then, with r²SCAN, the best at each charge that the defect held. A relaxation stops, often at its first step in the second functional, once it is predicted to gain under 4 meV more in the first or 8 meV in the second, and that gain is counted. One that runs out of steps may have up to 50 meV left. The size correction (after Kumagai and Oba) uses a static permittivity of 17.5. Across a direct gap of only 0.37 eV that permittivity may be too large, and so the correction too small.", "Aligned by the mean electrostatic potential, HSE06's valence-band top lies 0.12 eV below r²SCAN's, and its conduction-band bottom 0.24 eV above r²SCAN's, whose gap is 0.41 eV with the supercell's settings. Unless it is said below, a deep level stays put while those edges move, so its depth changes by that edge's shift.", "With r²SCAN, VASP also relaxed the states that are stable or nearly so in a larger supercell, of 128 atoms whose images lie 16.0 Å apart, and corrected them likewise. That changed their energies by +0.08 eV at −1, +0.13 eV at −2 and +0.28 eV at −3. The results include those changes, while the structures and any other state's energy are the first cell's. Counting from the valence-band top, the first cell alone gave (0/−1) shallow, about 0.012 eV from the valence-band top by a hydrogen-like model. Not all of that is settled.", "At a charge of −1, it has 4 Ge at 2.10 to 2.16 Å, where Ge had 4 Ge at 2.46 Å.", "At a charge of −3 it or the atoms near it can rearrange, but the best such structure that was found misses being stable by 0.36 eV where it comes nearest: it has 3 Ge at 1.90 to 2.04 Å, where Ge had 4 Ge at 2.46 Å, and lies 1.1 Å off the site, and one Ge atom has moved 1.0 Å towards the defect's site.", "These energies put the crystal 1 meV per atom above its competing phases of other formulas, which is within the functional's error, so it is taken as level with them, which narrows the chemical potentials' range or fixes them.", "By a count of its electrons it could be a donor, but no run at a positive charge gave a state that is counted. r²SCAN's valence band lies above HSE06's, and may cover a donor level. So any level near that band may be wrong, and a positive charge may be stable. The hole at a charge of 0 may then be deep, so that charge's energy and levels aren't settled. That charge may be the lowest in mid-gap, so the energy there isn't settled.", "These numbers aren't settled, and are only for information. The charges that came out stable are 0 and −1. With the Fermi level at the valence-band top, the formation energy came out at 3.84 eV at a charge of 0. Counted from the valence-band top, the runs put the level (0/−1) at 0.01 eV. In mid-gap the formation energy came out at 3.47 eV.", "The remaining notes are on the crystal's structure and ground state.", "In r²SCAN, a gap as narrow as this crystal's is often half the real one, or less."]}, "run_times": {"this_property": ["Our DFT code, r²SCAN single point (2 atoms, 6×6×6 k-mesh): 4 s on 4 vCPUs (Intel Xeon).", "Our DFT code, HSE06 single point with band energies (2 atoms, 7×7×7 k-mesh, bands at 3 k-points): 10 s on 16 vCPUs (AMD EPYC).", "Our DFT code, r²SCAN single point with band energies (2 atoms, 7×7×7 k-mesh, bands at 4 k-points): 5 s on 4 vCPUs (Intel Xeon).", "Our DFT code, r²SCAN DFPT Γ-point phonons, permittivity and Born charges with their ground state (2 atoms, 9×9×9 k-mesh, 9×9×9 k-mesh for the density and further k-points of its own for the field's response): 20 s on 4 vCPUs (Intel Xeon).", "pydefect, finite-size charge corrections, 20 runs: 2 to 3 s each on 4 vCPUs (AMD EPYC), summing to 42 s.", "Its runs, timed or not, include those on the perfect crystal, and any on an element, but not those behind its hull of competing phases."]}}